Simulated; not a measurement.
{"formula": "Y4GaS3", "space_group": "I4/mmm", "property": "plasma frequency and Fermi velocity", "method": {"name": "r²SCAN", "program": "The DFT code and BoltzTraP2 26.3.1", "known_error": "In our tests on 28 metals, its plasma frequencies missed the measured ones by 13% in the median and were mostly too high, most of all in the magnets Fe and FeSn, at 1.7 and 2.6 times the measured."}, "notes": ["BoltzTraP2 interpolated the bands from 114 irreducible k-points. The sums over the Fermi surface are at 300 K, without spin–orbit coupling. The plasma frequency is Drude's, unscreened. All electrons are taken to have one mean free path λ, which isn't calculated. Correlations that make electrons heavier are left out."], "structure": {"cell": {"a": 5.628, "c": 11.288}, "sites": [["Y", "4c", 0, 0.5, 0], ["Y", "4e", 0, 0, 0.2508], ["Ga", "2a", 0, 0, 0], ["S", "2b", 0, 0, 0.5], ["S", "4d", 0, 0.5, 0.25]], "relaxed_in": "r²SCAN", "starting_structure": "a calculated one, made by putting other elements into a structure from the Materials Project or the Crystallography Open Database and relaxing it with the learned potential PET-OMat"}, "values": {"plasma_frequency_eV": 3.23, "rms_fermi_velocity_1e5_m_per_s": 6.34, "resistivity_times_mean_free_path_1e-16_ohm_m2": 31.1, "lowest_plasma_frequency_eV": 3.05, "highest_plasma_frequency_eV": 3.31, "resistivity_times_mean_free_path_along_best_axis_1e-16_ohm_m2": 29.9, "resistivity_times_mean_free_path_along_worst_axis_1e-16_ohm_m2": 34.1}, "ground_state": {"method": "r²SCAN", "program": "dft", "energy_above_hull_meV_per_atom": 0, "magnetic_order": "none"}, "notes_on_the_results": {"notes": ["The plasma frequency is 3.31 eV in the ab plane and 3.05 along c, with a root mean square of 3.23. On their own k-mesh, these sums have 0.22 states per eV and atom at the Fermi level.", "The resistivity times λ is 29.9 × 10⁻¹⁶ Ω m² in the ab plane and 34.1 along c, with a harmonic mean of 31.1."]}, "run_times": {"this_property": ["r²SCAN single point with band energies, 2 runs (8 atoms, 245 k-points): 10 s (bands at 46 k-points) and 16 s (bands at 114 k-points) on 4 vCPUs (AMD EPYC).", "r²SCAN single point with band energies (8 atoms, 245 k-points, bands at 320 k-points): 14 s on 16 vCPUs (AMD EPYC).", "BoltzTraP2, band interpolation and Boltzmann transport, 2 runs (8 atoms, 6 bands): 6 s (114 irreducible k-points) and 8 s (46 irreducible k-points) on 4 vCPUs (AMD EPYC).", "Together these used 6.4 vCPU-minutes."]}}